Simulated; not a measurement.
{"formula": "Rb4Ca3F10", "space_group": "I4/mmm", "property": "spin–orbit splittings at the band edges", "method": {"name": "r²SCAN with spin–orbit coupling", "program": "dft", "known_error": "In our tests on 11 semiconductors with no atom heavier than tellurium, r²SCAN's split-off energies were typically 5% under the measured ones (in Carrier and Wei, arXiv:cond-mat/0403409), while its gaps are usually too narrow, and its spin splittings have had only one test against measurement (Sakano et al., arXiv:1205.3005)."}, "notes": ["The bands, and so the gap, were made self-consistent with spin–orbit coupling, with no atom moved.", "The crystal has an inversion, which with time reversal keeps every level twofold, so no band's spins are split.", "Coordinates of k are in the reciprocal axes of the conventional cell.", "The remaining notes are on the crystal's structure and ground state.", "The gap of a halide in r²SCAN is typically 25 to 35% too narrow, by our tests."], "structure": {"cell": {"a": 4.441, "c": 31.756}, "sites": [["Rb", "4e", 0, 0, 0.2961], ["Rb", "4e", 0, 0, 0.4306], ["Ca", "2a", 0, 0, 0], ["Ca", "4e", 0, 0, 0.1406], ["F", "4c", 0, 0.5, 0], ["F", "4e", 0, 0, 0.0701], ["F", "4e", 0, 0, 0.2106], ["F", "8g", 0, 0.5, 0.1394]], "relaxed_in": "r²SCAN", "starting_structure": "a calculated one from the Alexandria database"}, "values": {"r²SCAN_gap_without_the_coupling_eV": 7.0, "r²SCAN_gap_with_the_coupling_eV": 7.0, "valence_top_at": "zone-boundary point k = (0.5, 0.5, 0)", "conduction_bottom_at": "Γ", "valence_spin_splitting_meV": 0, "valence_spin_splitting_coefficient_α_eV_Å": 0, "conduction_spin_splitting_meV": 0, "conduction_spin_splitting_coefficient_α_eV_Å": 0}, "ground_state": {"method": "r²SCAN", "program": "dft", "energy_above_hull_meV_per_atom": 3, "magnetic_order": "none"}, "notes_on_the_results": {"notes": ["Without the coupling, neither edge is a threefold level that lies clear of the other bands, so no split-off energy is given."]}, "run_times": {"this_property": ["r²SCAN+SOC single point with band energies (17 atoms, 25 k-points, with a search for the band edges over many further k-points): 6 s on 16 vCPUs (AMD EPYC)."]}}